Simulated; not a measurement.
{"material": "amorphous Ti₅₉Pb₄₁ oxide", "family": "optical oxide films and glasses", "design": {"base": "Ti", "second": "Pb", "second_percent": 41, "third": null, "third_percent": 0, "fourth": null, "fourth_percent": 0}, "nominal_atomic_percent": {"O": 61.39, "Pb": 15.83, "Ti": 22.78}, "method": "One cell of this glass, which learned potentials quenched from the melt and DFT then relaxed. One cell's values scatter about the glass's. Springs kept the hot anions from pairing. So fast a quench leaves more disorder than a real glass has, and the composition may really crystallise or unmix. VASP then calculated the cells in r²SCAN+rVV10 at one k-point, without spin. A cell counts as relaxed if no force is over 0.15 eV/Å. A learned potential proposes how the ions follow a strain or a field, and directions in which it slides are pinned. That can leave one cell's modulus a fifth too high. The moduli are Voigt's averages, an upper bound. Neighbours are counted within 1.32 times the cation's usual distance to its three nearest anions, and their means are over the cations. The mean bond length averages each kind of bond's median. The formation energy is from the elements' crystals and molecules, whose runs had their own cutoff and k-meshes, with no correction. The electrons' responses are plain r²SCAN's. The spectrum is of independent electrons on a finer mesh, with the empty bands raised by HSE06's shift. Tauc's line is fitted where α is 30,000 to 200,000 per cm, and no gap is given where it ends well below the cells' lowest transitions. The index is at 633 nm, from ε∞ in a finite field, with that spectrum's dispersion.", "check_against_measurements": {"summary": "Against measurements on dense films and bulk glasses of oxides and oxynitrides, this method's mean error, and its root-mean-square error in a change, were: density 1% low and 5% (45 cases); Young's modulus 18% low and 21% (29 cases); index 1% high and 3% (34 cases); dielectric constant κ 3% low and 37% (76 cases); Tauc gap 13% low and 23% (31 cases, and 1 with no value). Over amorphous materials of all sorts, they were 1% high and 2% for 50 bond lengths, and 1% high and 13% for 53 coordination numbers. No formation energy or thermal conductivity was compared.", "properties": {"density": {"bar": "met", "least_change_taken_as_resolved": "12%"}, "Young's modulus": {"bar": "missed, with an error in a change of 21% (23% among films), against a bar of 11% and 64% for predicting no change", "least_change_taken_as_resolved": "26%"}, "refractive index": {"bar": "missed, with an error in a change of 4.1% among films, against a bar of 3.5% and 19% for predicting no change", "least_change_taken_as_resolved": "7%"}, "dielectric constant κ": {"bar": "missed, with an error in a change of 37% (45% among films), against a bar of 15% and 90% for predicting no change", "least_change_taken_as_resolved": "57%"}, "Tauc gap": {"bar": "missed, with an error in a change of 23%, against a bar of 9% and 39% for predicting no change", "least_change_taken_as_resolved": "26%"}, "mean bond length": {"bar": "missed, with an error in a change of 2.7% among films, against a bar of 2% and 22% for predicting no change", "least_change_taken_as_resolved": "4%"}, "mean coordination number": {"bar": "missed, with an error in a change of 13% (15% among films), against a bar of 10% and 69% for predicting no change", "least_change_taken_as_resolved": "17%"}}}, "atoms_in_the_cell": {"O": 62, "Pb": 16, "Ti": 23}, "density_g_per_cm3": 6.317, "youngs_modulus_gpa": 67.16, "mean_coordination": 5.667, "mean_bond_length_angstrom": 2.206, "formation_energy_ev_per_atom": -2.679, "static_dielectric_constant": 31.973, "refractive_index": 2.44, "tauc_gap_ev": 3.398, "bulk_modulus_gpa": 55.532, "shear_modulus_gpa": 25.862, "electronic_dielectric_constant": 5.554, "hse06_gap_between_levels_at_gamma_ev": 3.436, "failures": [], "structure_from_the_learned_potential": {"cubic_cell_side_angstrom": 11.301, "positions_angstrom": {"O": [[9.067, 1.386, 4.59], [10.499, 1.3, 11.021], [2.132, 10.889, 1.343], [3.59, 8.846, 2.727], [8.169, 8.24, 8.453], [8.059, 3.047, 9.681], [4.332, 10.861, 9.515], [7.749, 10.242, 1.492], [9.814, 1.789, 8.401], [9.5, 5.554, 2.505], [1.166, 7.686, 6.995], [1.661, 2.512, 1.26], [10.659, 10.646, 1.176], [9.699, 4.113, 0.193], [2.832, 0.076, 3.874], [5.227, 5.774, 3.084], [1.617, 5.646, 8.341], [6.184, 5.491, 6.384], [7.575, 3.537, 4.061], [10.272, 7.226, 0.396], [8.175, 6.496, 10.477], [6.928, 7.54, 1.976], [1.215, 3.582, 3.8], [8.448, 1.468, 1.33], [0.908, 9.09, 4.27], [4.483, 0.291, 6.471], [2.766, 5.036, 1.765], [0.427, 5.271, 5.683], [3.292, 4.884, 5.695], [0.77, 0.099, 5.722], [5.888, 1.795, 8.76], [0.23, 3.564, 9.68], [5.526, 9.471, 7.329], [3.002, 8.624, 8.667], [2.612, 4.235, 10.582], [9.73, 4.964, 7.66], [7.642, 2.799, 6.878], [9.42, 9.411, 10.617], [10.689, 9.704, 6.984], [6.481, 9.751, 4.346], [4.862, 7.04, 0.159], [0.875, 9.008, 10.259], [1.171, 3.185, 7.162], [3.322, 2.744, 8.589], [2.679, 2.191, 5.243], [6.056, 1.091, 4.664], [1.054, 8.501, 1.733], [2.337, 6.835, 10.533], [0.471, 1.096, 2.809], [7.285, 4.907, 1.179], [1.779, 0.884, 10.414], [4.121, 1.932, 11.228], [9.872, 7.126, 5.899], [4.916, 4.506, 0.379], [9.073, 8.592, 3.483], [2.436, 0.283, 7.891], [7.906, 0.285, 10.029], [7.41, 0.202, 6.902], [3.796, 2.481, 2.63], [2.758, 9.732, 6.197], [10.837, 7.164, 8.886], [4.611, 5.645, 8.877]], "Pb": [[10.783, 6.998, 3.68], [0.12, 11.248, 8.717], [10.181, 3.015, 6.538], [3.125, 6.346, 3.494], [10.378, 10.955, 3.891], [6.623, 2.718, 0.164], [7.214, 5.737, 4.442], [9.592, 3.061, 2.715], [3.208, 8.986, 11.215], [4.351, 6.661, 6.862], [4.813, 2.866, 6.839], [7.473, 5.146, 8.352], [6.675, 9.599, 9.66], [0.891, 5.249, 0.494], [4.906, 0.393, 2.808], [8.687, 8.97, 6.384]], "Ti": [[0.955, 9.282, 6.078], [10.93, 6.218, 7.042], [6.063, 10.752, 5.949], [7.486, 9.039, 2.847], [2.505, 0.433, 5.902], [1.458, 7.518, 8.954], [3.413, 3.375, 1.013], [3.441, 1.222, 9.684], [2.028, 2.039, 3.298], [2.133, 9.731, 2.872], [5.877, 6.098, 1.423], [9.321, 7.751, 9.82], [9.953, 2.765, 10.067], [1.781, 3.971, 5.562], [7.528, 2.086, 5.127], [0.874, 0.831, 0.806], [1.779, 3.89, 8.799], [7.579, 1.538, 8.447], [8.891, 11.297, 0.414], [11.108, 8.908, 0.457], [3.8, 10.109, 7.85], [8.954, 5.658, 0.767], [3.939, 5.695, 10.492]]}}, "structure_relaxed_by_dft": {"cubic_cell_side_angstrom": 11.244, "positions_angstrom": {"O": [[9.039, 1.387, 4.625], [10.479, 1.286, 10.921], [2.143, 10.84, 1.303], [3.576, 8.801, 2.746], [8.097, 8.092, 8.418], [7.964, 3.047, 9.651], [4.341, 10.793, 9.462], [7.711, 10.127, 1.426], [9.737, 1.812, 8.371], [9.376, 5.52, 2.604], [1.122, 7.68, 7.002], [1.674, 2.532, 1.232], [10.623, 10.575, 1.141], [9.621, 4.09, 0.273], [2.779, 0.085, 3.827], [5.231, 5.808, 3.11], [1.634, 5.631, 8.298], [5.999, 5.29, 6.364], [7.484, 3.483, 4.061], [10.198, 7.189, 0.445], [8.108, 6.406, 10.463], [7.113, 7.346, 1.862], [1.18, 3.568, 3.777], [8.471, 1.415, 1.346], [0.878, 9.06, 4.245], [4.473, 0.141, 6.291], [2.808, 5.04, 1.764], [0.414, 5.253, 5.677], [3.245, 4.815, 5.729], [0.751, 0.108, 5.75], [5.772, 1.717, 8.719], [0.186, 3.619, 9.664], [5.534, 9.369, 7.302], [3.016, 8.582, 8.627], [2.592, 4.242, 10.545], [9.645, 4.98, 7.651], [7.561, 2.784, 6.867], [9.384, 9.353, 10.53], [10.544, 9.677, 6.953], [6.45, 9.565, 4.246], [4.833, 7.034, 0.228], [0.888, 9.004, 10.197], [1.135, 3.12, 7.16], [3.377, 2.882, 8.514], [2.671, 2.185, 5.194], [6.079, 0.96, 4.552], [1.085, 8.435, 1.707], [2.31, 6.824, 10.518], [0.462, 1.12, 2.733], [7.229, 4.766, 1.226], [1.85, 0.983, 10.31], [4.146, 1.963, 11.142], [9.846, 7.111, 5.848], [4.921, 4.5, 0.346], [9.073, 8.564, 3.447], [2.564, 0.401, 7.823], [7.853, 0.27, 9.974], [7.347, 0.205, 6.849], [3.799, 2.454, 2.598], [2.67, 9.677, 6.226], [10.786, 7.103, 8.893], [4.621, 5.743, 8.858]], "Pb": [[10.777, 6.929, 3.663], [0.14, 0.056, 8.608], [10.084, 3.035, 6.502], [3.11, 6.37, 3.499], [10.308, 10.909, 3.842], [6.612, 2.649, 0.243], [7.178, 5.671, 4.48], [9.584, 3.028, 2.728], [3.23, 9.022, 11.156], [4.284, 6.682, 6.827], [4.809, 3.078, 6.639], [7.386, 5.14, 8.395], [6.613, 9.529, 9.666], [0.856, 5.243, 0.528], [4.87, 0.334, 2.719], [8.573, 8.887, 6.353]], "Ti": [[0.877, 9.265, 6.058], [10.867, 6.21, 7.036], [6.065, 10.619, 5.847], [7.487, 8.906, 2.769], [2.508, 0.444, 5.875], [1.463, 7.52, 8.939], [3.413, 3.385, 0.996], [3.559, 1.301, 9.544], [2.021, 2.032, 3.255], [2.103, 9.68, 2.847], [5.857, 6.025, 1.423], [9.255, 7.671, 9.79], [9.878, 2.787, 10.043], [1.722, 3.917, 5.552], [7.462, 2.025, 5.127], [0.918, 0.858, 0.716], [1.771, 3.893, 8.766], [7.469, 1.532, 8.4], [8.874, 11.204, 0.383], [11.057, 8.858, 0.449], [3.832, 10.066, 7.778], [8.84, 5.644, 0.856], [3.917, 5.714, 10.461]]}}, "run_times": ["melt and quench on the learned potential PET-MAD-S 1.6 (with VASP's single points, to correct its pressure), 6 runs (101 atoms): 4,899 to 6,882 s each on 4 vCPUs (AMD EPYC, Intel Xeon).", "r²SCAN+rVV10 relaxation in VASP, 6 runs (101 atoms): 851 to 2,840 s each on 16 vCPUs (AMD EPYC, Intel Xeon).", "r²SCAN response to a field in VASP, 4 runs (101 atoms): 1,049 to 4,000 s each on 16 vCPUs (AMD EPYC, Intel Xeon).", "r²SCAN response to a field in VASP (again, by damped steps, as the Born charges had missed their sum rule), 4 runs (101 atoms): 1,712 to 4,540 s each on 16 vCPUs (AMD EPYC, Intel Xeon).", "r²SCAN+rVV10 force constants in VASP, 4 runs (101 atoms): 1,287 to 1,942 s each on 16 vCPUs (AMD EPYC, Intel Xeon).", "r²SCAN+rVV10 elastic constants in VASP, 6 runs (101 atoms): 1,068 to 3,115 s each on 16 vCPUs (AMD EPYC, Intel Xeon).", "HSE06 levels in VASP, 4 runs (101 atoms): 304 to 446 s each on 16 vCPUs (AMD EPYC, Intel Xeon).", "r²SCAN optical spectrum in VASP, 4 runs (101 atoms): 732 to 1,098 s each on 16 vCPUs (AMD EPYC, Intel Xeon)."]}